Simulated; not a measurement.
{"material": "amorphous InGaZnO₄", "defect": "Ru in place of In", "method": "These results are calculated by density functional theory, in the hybrid HSE06 unless a key names another functional. The film is modelled by 6 periodic cells, with no surface, which were chosen from 8 for a low energy and a wide gap. First the learned potential PET-MAD-S 1.6 quenched them from the melt at about 60 K/ps, with springs to keep hot anions from pairing. r²SCAN then aged each by keeping whichever of over 100 local disturbances lowered it, and r²SCAN+rVV10 relaxed it to zero stress. Plain r²SCAN then relaxed its atoms once more. Each site is a random In atom of a cell. The film only relaxes about the defect, and isn't melted or annealed with it, so an impurity that was there during growth may be bonded otherwise. Our plane-wave PAW DFT code relaxed each charge at fixed volume and spin, first in r²SCAN (500 eV) from distorted starts and from the neighbouring charges' structures, and then in HSE06 (450 eV) from the best of those, at the k-point (¼, ¼, ¼), with Γ too for the band edges. Spin–orbit coupling and zero-point motion are left out. Charged cells have Kumagai and Oba's correction, and vertical levels that of Gake et al., both in our own code, with the film's dielectric constants from perturbation theory in r²SCAN, at Γ in one to three of its cells.", "known_error": "In our tests, mostly on vacancies, H and main-group guests in oxides and nitrides, a site's thermodynamic level in HSE06 moved by 0.05 eV in VASP at the same structures (root mean square), by 0.2 in a cell four times as large, and by 0.2 with 60% more starts, which moved a mean of six sites by 0.1. Most hardly moved, and a few by 1 eV or more. Those starts moved HSE06's vertical levels by 0.4 eV, and formation energies in both HSE06 and r²SCAN by 0.2, apart from two sites in Si₃N₄. Where we compared them, HSE06's gaps of such cells lay from about 1.5 eV under measured ones (SiO₂ and AlN) to about 1 over (Nb₂O₅), so whether a level near an edge is in a real film's gap isn't settled.", "check_against_measurements": "In HSE06, eleven vertical levels in amorphous oxides were 0.9 eV from measured absorption, photoemission and detrapping energies (root mean square), which misses our bar of 0.6, though an absorption also has the attraction that these leave out. The error in a change was 1.2 eV, against 2.1 for predicting none. HSE06's thermodynamic levels in two silicate glasses failed against redox potentials in melts: under 80% of pairs were in order, and changes were worse than predicting none. A melt compensates each charge and these cells don't, and the errors follow the defect's charge, by about 1 eV for each unit.", "definitions": "A level is the Fermi level at which two relaxed charges are equal in energy, whatever barrier lies between them. A vertical level keeps the atoms of its first charge, and has no attraction between electron and hole. Each method's edges are its own highest filled and lowest empty levels of the same cell with nothing added. They can be tail states, and they and the film's own traps can lie on the miscoordinated atoms that a fast quench leaves. U is the level at which a charge gains an electron less that at which it loses one. It is given only at sites where every carrier is on or beside the defect, and the spin on the Ru changes in both steps with no bond between anions made or broken, so its mean needn't be the difference of the mean levels. A carrier counts as spread if under about half of it lies in a sphere of 15 atoms' volume. So small a cell can't hold a shallow, hydrogen-like state. A state with no unpaired electron is spin-restricted. Each method has its own state of each charge, which is the lowest that it found, except that one with a spread carrier has to be 0.7 eV lower to count, and one with a carrier trapped elsewhere 0.5 eV. Charges that weren't tried can be lower, as the film itself can trap further carriers. A bond is any contact within 0.45 Å of the covalent radii's sum that no third atom bridges at over 80°. Formation energies have the Fermi level at the method's own valence edge, and exchange atoms with hcp Ru and tetragonal In. They leave out what the glass itself gained, where undoing the defect shows a gain. If the Ru held all the change, its formal valence would be the charge plus 3. An atom's spin or share is that in its Voronoi cell.", "charges_tried": ["+3", "+2", "+1", "0", "−1"], "site": "3 of 6", "place_angstrom": [10.08, 5.67, 8.34], "bonds_of_the_In_that_was_there_in_r2scan": "O at 2.07, O at 2.10, O at 2.10, O at 2.13, O at 2.15 Å", "the_host_cells_atoms_by_number_of_bonds_in_r2scan": {"Ga": {"4": 9, "5": 6}, "In": {"5": 5, "6": 10}, "O": {"3": 24, "4": 36}, "Zn": {"4": 10, "5": 5}}, "structure_before_relaxing_made_from_the_r2scan_host": {"lattice_angstrom": [[11.193, -0.262, -0.136], [-0.263, 10.803, -0.078], [-0.131, -0.079, 10.673]], "positions_angstrom": {"Ga1": [0.13, 7.38, 0.63], "Ga2": [2.57, 9.74, 6.59], "Ga3": [3.86, 1.04, 4.49], "Ga4": [5.54, 6.13, 0.78], "Ga5": [6.96, 1.76, 7.5], "Ga6": [9.32, 9.32, 11.38], "Ga7": [7.17, 3.53, 2.09], "Ga8": [4.3, 9.15, 3.38], "Ga9": [9.48, 0.46, 6.67], "Ga10": [1.56, 3.1, 3.45], "Ga11": [9.74, 8.74, 3.86], "Ga12": [3.21, 8.13, 0.65], "Ga13": [6.94, 7.1, 3.56], "Ga14": [5.36, 2.3, 10.32], "Ga15": [8.97, 8.47, 6.85], "In16": [2.09, 1.77, 6.79], "In17": [7.76, 2.2, 4.61], "In18": [4.68, 3.79, 7.03], "In19": [1.55, 6.71, 3.29], "In20": [4.29, 6.9, 5.77], "In21": [10.52, 3.91, 1.05], "In22": [4.56, 4.21, 3.6], "In23": [0.8, 10.43, 9.0], "In24": [3.47, 1.12, 1.37], "In25": [7.38, 5.16, 6.05], "In26": [1.71, 4.87, 6.41], "In27": [4.36, 10.01, 8.98], "In28": [6.05, 9.75, 5.97], "In29": [10.47, 2.58, 8.89], "O30": [6.67, 5.79, 10.16], "O31": [5.87, 8.57, 9.52], "O32": [6.16, 5.68, 4.44], "O33": [0.9, 1.2, 2.87], "O34": [2.98, 0.22, 8.07], "O35": [9.38, 7.53, 10.98], "O36": [10.04, 7.03, 6.79], "O37": [8.85, 4.21, 4.88], "O38": [2.71, 8.86, 9.72], "O39": [5.22, -0.16, 4.45], "O40": [5.42, 5.82, 7.2], "O41": [2.51, 4.77, 2.8], "O42": [8.6, 4.72, 1.95], "O43": [3.66, 4.84, 5.39], "O44": [9.15, 9.92, 8.02], "O45": [8.77, 7.16, 3.83], "O46": [5.62, 4.69, 1.85], "O47": [3.22, 7.77, 4.12], "O48": [0.42, 6.83, 9.6], "O49": [-0.2, 3.56, 3.12], "O50": [3.35, 2.34, 3.22], "O51": [8.77, 1.85, 7.92], "O52": [-0.13, 6.12, 1.99], "O53": [9.45, 4.27, 9.84], "O54": [0.45, 5.91, 4.91], "O55": [8.03, 5.49, 7.95], "O56": [7.86, 10.2, 0.2], "O57": [9.86, 1.55, 5.19], "O58": [4.2, 8.91, 6.79], "O59": [9.37, 9.59, 5.44], "O60": [5.9, 2.95, 8.68], "O61": [3.92, 3.08, 0.32], "O62": [7.15, 2.77, 0.35], "O63": [11.04, 4.04, 7.35], "O64": [5.83, 8.32, 4.36], "O65": [7.58, 0.6, 5.98], "O66": [0.3, 1.29, 7.91], "O67": [6.65, 3.17, 6.26], "O68": [9.58, 9.92, 2.47], "O69": [3.78, 6.37, 0.36], "O70": [10.19, 1.86, 0.18], "O71": [6.25, 0.13, 8.1], "O72": [2.97, 10.47, 2.74], "O73": [1.63, 8.0, 1.54], "O74": [8.46, 1.89, 2.61], "O75": [1.28, 3.08, 5.32], "O76": [-0.26, 9.97, 10.75], "O77": [1.03, 9.05, 7.35], "O78": [1.89, 1.07, 10.51], "O79": [2.33, 6.77, 6.89], "O80": [4.07, 2.02, 6.03], "O81": [2.71, 3.54, 7.93], "O82": [0.37, 8.59, 4.12], "O83": [4.63, 8.82, 1.57], "O84": [7.16, 8.22, 7.02], "O85": [6.14, 2.79, 3.45], "O86": [6.78, 7.31, 1.72], "O87": [5.08, 0.62, 0.07], "O88": [1.14, 3.99, 0.0], "O89": [2.34, 0.1, 5.33], "Zn90": [9.83, 5.36, 3.58], "Zn91": [2.28, 2.82, 9.67], "Zn92": [7.39, 9.79, 8.87], "Zn93": [10.49, 3.36, 5.53], "Zn94": [0.44, 1.03, 1.0], "Zn95": [2.74, 4.76, 0.84], "Zn96": [8.29, 6.26, 0.84], "Zn97": [6.44, 6.92, 8.48], "Zn98": [6.34, 9.05, 0.74], "Zn99": [7.48, 4.16, 9.4], "Zn100": [1.2, 10.24, 3.52], "Zn101": [8.39, 1.27, 0.77], "Zn102": [10.22, 1.29, 3.25], "Zn103": [0.48, 7.66, 5.94], "Zn104": [1.86, 7.53, 8.55], "Ru105": [10.08, 5.67, 8.34]}}, "gap_in_hse06_ev": 2.7, "gap_in_r2scan_ev": 1.5, "levels": [{"charges": "+3/+2", "above_valence_edge_in_hse06_ev": 0.03, "below_conduction_edge_in_hse06_ev": 2.68, "above_valence_edge_in_r2scan_ev": -0.51}, {"charges": "+2/+1", "above_valence_edge_in_hse06_ev": 1.11, "below_conduction_edge_in_hse06_ev": 1.59, "above_valence_edge_in_r2scan_ev": 0.58}, {"charges": "+1/0", "above_valence_edge_in_hse06_ev": 2.16, "below_conduction_edge_in_hse06_ev": 0.55, "above_valence_edge_in_r2scan_ev": 1.46}, {"charges": "0/−1", "above_valence_edge_in_hse06_ev": 3.99, "below_conduction_edge_in_hse06_ev": -1.29, "above_valence_edge_in_r2scan_ev": 3.0, "notes_on_hse06": ["Here it lies above the conduction edge, so charge −1 is at best metastable."]}], "vertical_levels": [{"from_charge": "+3", "to_charge": "+2", "above_valence_edge_in_hse06_ev": 1.04, "below_conduction_edge_in_hse06_ev": 1.66}, {"from_charge": "+2", "to_charge": "+1", "above_valence_edge_in_hse06_ev": 2.03, "below_conduction_edge_in_hse06_ev": 0.67}, {"from_charge": "+1", "to_charge": "+2", "above_valence_edge_in_hse06_ev": 0.18, "below_conduction_edge_in_hse06_ev": 2.52}, {"from_charge": "+1", "to_charge": "0", "above_valence_edge_in_hse06_ev": 3.18, "below_conduction_edge_in_hse06_ev": -0.47, "notes_on_hse06": ["Here it lies within the conduction band."]}, {"from_charge": "0", "to_charge": "+1", "above_valence_edge_in_hse06_ev": 1.14, "below_conduction_edge_in_hse06_ev": 1.56}, {"from_charge": "−1", "to_charge": "0", "above_valence_edge_in_hse06_ev": 3.02, "below_conduction_edge_in_hse06_ev": -0.32, "notes_on_hse06": ["Here it lies within the conduction band."]}], "u_by_charge_in_hse06_ev": {"+2": 1.08, "+1": 1.05, "0": 1.84}, "states_in_hse06": [{"charge": "+3", "unpaired_electrons": 2, "carriers": "on or beside the defect", "lowest_of_the_charges_tried_at_fermi_levels": "below 0.03 eV", "formation_energy_in_r2scan_ev": 1.43, "correction_included_in_hse06_ev": 1.36, "bonds_of_the_added_Ru": "O at 1.73, O at 1.78, O at 1.85, O at 1.90, O at 1.98 Å", "atoms_with_most_spin": [{"atom": "Ru105", "spin": 1.26}, {"atom": "O36", "spin": 0.23, "from_the_added_atom_angstrom": 1.9, "bonds": "Ga at 1.87, Ru at 1.90, Zn at 2.05 Å"}, {"atom": "O63", "spin": 0.15, "from_the_added_atom_angstrom": 1.7, "bonds": "Ru at 1.73, In at 2.49, In at 2.51 Å"}], "other_minima": [{"uncorrected_energy_over_this_in_hse06_ev": 0.1, "unpaired_electrons": 4, "carriers": "some trapped elsewhere in the film"}, {"uncorrected_energy_over_this_in_hse06_ev": 0.33, "unpaired_electrons": 0}], "unpaired_electrons_tried_in_either_method": [0, 2, 4], "starts": {"HSE06": 3, "r²SCAN": 17}, "largest_force_ev_per_angstrom": 0.018, "relaxed_positions_of_atoms_that_moved_over_0.15_angstrom": {"In26": [1.84, 4.89, 6.28], "In29": [10.41, 2.42, 8.99], "O36": [10.15, 6.99, 6.99], "O40": [5.59, 5.8, 7.14], "O48": [0.1, 6.74, 9.48], "O53": [9.54, 4.31, 9.69], "O55": [8.34, 5.52, 7.91], "O63": [10.93, 4.33, 7.45], "O66": [0.38, 1.39, 8.0], "O73": [1.62, 7.84, 1.43], "Zn90": [9.68, 5.5, 3.47], "Zn93": [10.56, 3.4, 5.01], "Zn97": [6.29, 7.04, 8.48], "Zn99": [7.47, 4.08, 9.54], "Zn102": [10.18, 1.15, 3.25]}}, {"charge": "+2", "unpaired_electrons": 3, "carriers": "on or beside the defect", "lowest_of_the_charges_tried_at_fermi_levels": "above 0.03 eV and below 1.11 eV", "formation_energy_in_r2scan_ev": 0.92, "correction_included_in_hse06_ev": 0.61, "bonds_of_the_added_Ru": "O at 1.81, O at 1.87, O at 1.89, O at 1.94, O at 1.97 Å", "atoms_with_most_spin": [{"atom": "Ru105", "spin": 2.01}, {"atom": "O63", "spin": 0.22, "from_the_added_atom_angstrom": 1.8, "bonds": "Ru at 1.81, In at 2.31, In at 2.38 Å"}, {"atom": "O36", "spin": 0.21, "from_the_added_atom_angstrom": 1.9, "bonds": "Ga at 1.85, Ru at 1.89, Zn at 2.07 Å"}, {"atom": "O48", "spin": 0.15, "from_the_added_atom_angstrom": 2.0, "bonds": "Ga at 1.87, Ru at 1.97, Zn at 1.98 Å"}], "other_minima": [{"uncorrected_energy_over_this_in_hse06_ev": 0.17, "unpaired_electrons": 1}], "unpaired_electrons_tried_in_either_method": [1, 3], "starts": {"HSE06": 4, "r²SCAN": 19}, "largest_force_ev_per_angstrom": 0.008, "relaxed_positions_of_atoms_that_moved_over_0.15_angstrom": {"O36": [10.1, 7.01, 7.07], "O48": [0.33, 6.69, 9.53], "O53": [9.53, 4.41, 9.79], "O55": [8.27, 5.29, 7.85], "O63": [10.98, 4.31, 7.54], "Zn90": [9.71, 5.46, 3.5], "Zn93": [10.54, 3.37, 5.06], "Zn97": [6.28, 7.02, 8.47], "Zn102": [10.17, 1.12, 3.23]}}, {"charge": "+1", "unpaired_electrons": 2, "carriers": "on or beside the defect", "lowest_of_the_charges_tried_at_fermi_levels": "above 1.11 eV and below 2.16 eV", "formation_energy_in_r2scan_ev": 1.5, "correction_included_in_hse06_ev": 0.16, "bonds_of_the_added_Ru": "O at 1.87, O at 1.94, O at 1.97, O at 1.97, O at 2.02 Å", "atoms_with_most_spin": [{"atom": "Ru105", "spin": 1.49}, {"atom": "O48", "spin": 0.15, "from_the_added_atom_angstrom": 2.0, "bonds": "Ga at 1.86, Zn at 1.95, Ru at 1.97 Å"}, {"atom": "O55", "spin": 0.15, "from_the_added_atom_angstrom": 1.9, "bonds": "Ru at 1.87, In at 2.06, Zn at 2.12 Å"}], "other_minima": [{"uncorrected_energy_over_this_in_hse06_ev": 0.19, "unpaired_electrons": 4}, {"uncorrected_energy_over_this_in_hse06_ev": 0.34, "unpaired_electrons": 0}], "unpaired_electrons_tried_in_either_method": [0, 2, 4], "starts": {"HSE06": 3, "r²SCAN": 14}, "largest_force_ev_per_angstrom": 0.015, "relaxed_positions_of_atoms_that_moved_over_0.15_angstrom": {"O48": [0.34, 6.68, 9.5], "O55": [8.24, 5.33, 7.86], "O63": [10.93, 4.21, 7.44], "O66": [0.42, 1.39, 8.03]}}, {"charge": "0", "unpaired_electrons": 3, "carriers": "on or beside the defect", "lowest_of_the_charges_tried_at_fermi_levels": "above 2.16 eV", "formation_energy_in_r2scan_ev": 2.96, "bonds_of_the_added_Ru": "O at 1.92, O at 1.98, O at 2.00, O at 2.06, O at 2.31 Å", "atoms_with_most_spin": [{"atom": "Ru105", "spin": 2.38}, {"atom": "O55", "spin": 0.15, "from_the_added_atom_angstrom": 1.9, "bonds": "Ru at 1.92, In at 2.04, Zn at 2.07 Å"}, {"atom": "O48", "spin": 0.14, "from_the_added_atom_angstrom": 2.0, "bonds": "Ga at 1.84, Zn at 1.93, Ru at 2.00 Å"}, {"atom": "O63", "spin": 0.13, "from_the_added_atom_angstrom": 2.3, "bonds": "Zn at 1.98, In at 2.14, In at 2.18, Ru at 2.31 Å"}], "other_minima": [{"uncorrected_energy_over_this_in_hse06_ev": 0.26, "unpaired_electrons": 1}], "unpaired_electrons_tried_in_either_method": [1, 3, 5], "starts": {"HSE06": 3, "r²SCAN": 14}, "largest_force_ev_per_angstrom": 0.015, "relaxed_positions_of_atoms_that_moved_over_0.15_angstrom": {"O55": [8.15, 5.35, 7.87], "O64": [5.92, 8.42, 4.26], "Ru105": [9.94, 5.77, 8.43]}}, {"charge": "−1", "unpaired_electrons": 0, "carriers": "on or beside the defect", "formation_energy_in_r2scan_ev": 5.97, "correction_included_in_hse06_ev": 0.14, "bonds_of_the_added_Ru": "O at 2.04, O at 2.06, O at 2.10, O at 2.10, O at 2.16 Å", "other_minima": [{"uncorrected_energy_over_this_in_hse06_ev": -0.47, "unpaired_electrons": 2, "carriers": "some away from the defect"}, {"uncorrected_energy_over_this_in_hse06_ev": -0.43, "unpaired_electrons": 4, "carriers": "some away from the defect"}], "unpaired_electrons_tried_in_either_method": [0, 2, 4], "starts": {"HSE06": 3, "r²SCAN": 12}, "largest_force_ev_per_angstrom": 0.02, "relaxed_positions_of_atoms_that_moved_over_0.15_angstrom": {"Ga1": [0.18, 7.24, 0.55], "Ga9": [9.32, 0.4, 6.58], "O35": [9.46, 7.47, 10.83], "O48": [0.6, 6.6, 9.61], "O63": [10.92, 4.15, 7.42], "O64": [5.99, 8.49, 4.17], "O66": [0.44, 1.4, 8.08], "O88": [1.2, 3.93, 0.16], "Zn93": [10.37, 3.37, 5.69], "Ru105": [9.99, 5.73, 8.46]}}]}